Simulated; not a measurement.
{"step": "AlH2(acac)* → AlH2* + acac*", "abbreviations": {"acac": "acetylacetonate, C5H7O2"}, "face": "Ni(111)", "about": "Part of a network of reactions for the thermal atomic layer deposition of Ni on itself. The slab was cut from the crystal at rev-vdW-DF2's lattice (a = 3.497 Å), and is 6.1 Å thick, with its lowest 50% of atoms held. It's a magnet in rev-vdW-DF2, with up to 0.7 μB on an atom, and the learned potentials that proposed its structures take no spin. In rev-vdW-DF2's tests of this slab with Cl, CO and an adatom, a finer k-mesh than the energies' moved an energy of adsorption by up to 0.01 eV (0.8%), a wider cell (where the site was the same) by 0.007 eV (0.4%), and more held layers by 0.01 eV (0.6%), where the percentages are of those energies' mean size. r²SCAN+rVV10 makes the clean slab a stronger magnet than rev-vdW-DF2 does (0.81 μB an atom against 0.65), and can stand apart on it: counted from CH₄ and H₂, it puts a C atom 0.48 eV higher, against at most 0.13 on the pure metals without spin.", "method": "Plane-wave PAW DFT in our DFT code. rev-vdW-DF2 made the structures and vibrations, from starts that learned potentials proposed, and r²SCAN+rVV10, optB88-vdW and RPBE are single points on those structures. optB88-vdW is close kin to rev-vdW-DF2, so their agreement shows little, and RPBE has no dispersion, so it binds large fragments too weakly. A star marks what is adsorbed. Each fragment is alone in its cell on a clean face, where a film that grows is crowded and rough. Energies are electronic, with no zero-point energy unless they say so. The slab is Ni64, with its lowest 32 atoms held, in a cell of 0.85 nm² by 22.5 Å, with a dipole correction. Its k-mesh is 2×2 shifted for structures and 3×3 shifted for energies, which are extrapolated from a Gaussian smearing of 0.2 eV. Each energy had a search for lower electronic states. rev-vdW-DF2's also tested for a magnet, and the other methods have spin only where it found one. Reactants and products are each at their lowest found, and apart, from runs that aren't among those timed here.", "search": "The learned potential PET-MAD began 64 scans, and refined the lowest. Another learned potential climbed from 32 copies of the lowest tops.", "known_errors": ["Against 9 binding energies of H, O and small molecules on Ru, Rh and Ir, derived from measurements, the mean absolute error was 0.33 eV (29% of the mean size) in rev-vdW-DF2, 0.49 (43%) in r²SCAN+rVV10, 0.33 (29%) in optB88-vdW and 0.29 (25%) in RPBE. In rev-vdW-DF2, all of them were too strong. RPBE's error is mostly that of NH₃ and two alkanes, which it binds too weakly or not at all. In rev-vdW-DF2, 7 differences between them of over 0.2 eV (0.61 on average) were 25% off, and 100% had the right sign. So rev-vdW-DF2 missed our pass mark (0.2 eV and 25%, with differences under 50% off and 85% right in sign). Trends between faces are barely tested. No measured case had a halogen, a precursor or a large ligand, or was on Mo or a compound.", "In all 26 whole reactions that were checked against tabulated enthalpies (of metal halides, carbonyls and RuO₄), all four methods put the way from the gaseous precursor to the film too far uphill, by a mean 1.6 to 1.9 eV a molecule (47% to 57% of the mean size). Their spread doesn't show this error, and how it's shared among the steps is unknown.", "A random 162 steps were searched again on PET-MAD alone, about three times as hard and from another seed. In rev-vdW-DF2 its top was over 0.1 eV lower (about 14% of a typical barrier) in 24, and that much higher in 11. Only 10 of the lower ones were converged saddles that lead to the products, and those were at most 0.5 eV lower.", "As a test of the program alone, VASP made r²SCAN+rVV10 single points on the same structures for 1099 steps of smaller fragments without spin. Its barriers differed from our DFT code's by a mean 0.004 eV (0.6% of their mean size), and by at most 0.03."], "outcome": "Its barrier is unknown, which doesn't show that the step is slow. DFT converged no saddle on the lowest proposed path, and gave no sound estimate of its top.", "notes": ["AlH2* has no energy, as it relaxed to AlH* + H*."], "doubts": ["Some of these results are doubtful; see the notes after them."], "notes_on_the_results": {"doubts": ["AlH2(acac)* is 0.20 eV higher in rev-vdW-DF2 in the lowest pose found with no bond past the usual limit.", "AlH2(acac)* has a pose 0.19 eV lower in rev-vdW-DF2 that counts as broken, though its Al–H distance is only 2.24 Å, so its energy depends on where a bond is taken to end."]}, "run_times": ["a search for a fragment's poses with the learned potential PET-MAD (81 atoms): 1,549 s on 16 vCPUs (Intel Xeon).", "a search for a step's saddles with the learned potential PET-MAD (81 atoms): 5,058 s on 16 vCPUs (Intel Xeon).", "rev-vdW-DF2 search for a saddle and its ends in our DFT code, with the learned potential PET-MAD choosing the steps (81 atoms): 2,707 s on 16 vCPUs (AMD EPYC).", "rev-vdW-DF2 relaxation of a slab in our DFT code (64 atoms): 78 s on 16 vCPUs (AMD EPYC).", "rev-vdW-DF2 single point on a slab in our DFT code, with a search for lower electronic states, 2 runs (64 atoms): 145 to 168 s each on 16 vCPUs (AMD EPYC, Intel Xeon).", "r²SCAN+rVV10 single point on a slab in our DFT code, with a search for lower electronic states (64 atoms): 550 s on 16 vCPUs (Intel Xeon).", "optB88-vdW single point on a slab in our DFT code, with a search for lower electronic states (64 atoms): 158 s on 16 vCPUs (AMD EPYC).", "RPBE single point on a slab in our DFT code, with a search for lower electronic states (64 atoms): 316 s on 16 vCPUs (Intel Xeon).", "searches for saddles and their ends with a learned potential, and not DFT (81 atoms): 15 s on one shared H100.", "rev-vdW-DF2 relaxation of a held top in our DFT code, with the learned potential PET-MAD choosing the steps (81 atoms): 471 s on 16 vCPUs (Intel Xeon)."]}